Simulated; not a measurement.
{"formula": "Hf2Ni2Sb", "space_group": "P4/mbm", "property": "relaxed structure and formation energy", "method": {"name": "r²SCAN", "program": "dft", "known_error": "On compounds other than oxides and halides in our tests, it missed measured formation enthalpies by 0.06 eV per atom and volumes by 1.6% on average. Its competing phases and elements may have used any of our builds. Put on one zero, their energies agreed within 0.13 meV per atom in nine of ten, but about one magnetic run in fifty ended in another state."}, "notes": ["A learned potential took the relaxation's first steps, and DFT finished it. No distortion of lower symmetry was looked for, except any that an order of spins or orbitals brings, so the crystal may be unstable against one.", "The values with spin–orbit coupling rest on a further run, with no atom moved. All the others leave it out.", "The hull is built from a list of measured and predicted phases of these elements, in the same method. Most of those were relaxed by a learned potential and then loosely by DFT, which in a few left the potential's cell as it was.", "In our tests the cohesive energies of 22 transition metals missed by 0.4 eV per atom on average, and a compound carries its elements' errors in proportion.", "The states at the Fermi level are averaged over about 0.1 eV.", "The formation energy is relative to hcp Hf, ferromagnetic fcc Ni and rhombohedral Sb."], "structure": {"cell": {"a": 6.754, "c": 3.671}, "sites": [["Hf", "4g", 0.1655, 0.6655, 0], ["Ni", "4h", 0.3736, 0.8736, 0.5], ["Sb", "2b", 0, 0, 0.5]], "relaxed_in": "r²SCAN", "before_relaxation": {"source": "a calculated one from the Open Quantum Materials Database", "space_group": "P4/mbm", "cell": {"a": 6.812, "c": 3.656}, "sites": [["Hf", "4g", 0.1652, 0.6652, 0], ["Ni", "4h", 0.3737, 0.8737, 0.5], ["Sb", "2b", 0, 0, 0.5]]}}, "values": {"formation_energy_eV_per_atom": -0.568, "energy_above_hull_meV_per_atom": 21, "cohesive_energy_eV_per_atom": 5.48, "band_gap_eV": 0.0, "states_at_fermi_level_per_eV_per_atom": 0.32, "unenhanced_sommerfeld_coefficient_mJ_per_K2_per_mol_of_atoms": 0.76, "density_g_per_cm3": 11.82, "volume_Å3_per_atom": 16.75, "magnetic_order": "none", "formation_energy_with_spin_orbit_eV_per_atom": -0.568, "band_gap_with_spin_orbit_eV": 0.0, "states_at_fermi_level_with_spin_orbit_per_eV_per_atom": 0.32, "dimensions_of_bonding": 3, "is_polar": false, "nearest_neighbours_Å": {"Ni–Ni": 2.41, "Ni–Sb": 2.66, "Hf–Ni": 2.71}, "neighbours": {"Hf": "6 Ni at 2.71 Å, 4 Sb at 3.12 Å and 7 Hf (1 at 3.16, 4 at 3.56 and 2 at 3.67 Å)", "Ni": "1 Ni at 2.41 Å, 2 Sb at 2.66 Å and 6 Hf at 2.71 Å", "Sb": "4 Ni at 2.66 Å and 8 Hf at 3.12 Å [distorted cuboctahedron]"}, "shortest_distances_of_other_pairs_Å": {"Sb–Sb": 3.67}, "lowest_mixture_of_other_formulas": [{"formula": "Hf3Ni4Sb4", "space_group": "I-42m", "share_of_atoms": 0.5, "formation_energy_eV_per_atom": -0.67, "structure_is_from": "OQMD"}, {"formula": "HfNi", "space_group": "Cmcm", "share_of_atoms": 0.418, "formation_energy_eV_per_atom": -0.5, "structure_is_from": "the Materials Project"}, {"formula": "Hf6NiSb2", "space_group": "P-62m", "share_of_atoms": 0.082, "formation_energy_eV_per_atom": -0.55, "structure_is_from": "the Materials Project"}], "energy_above_that_mixture_meV_per_atom": 21}, "notes_on_the_results": {"notes": ["No other structure of this formula was found to lie lower.", "The relaxed crystal is itself among the listed phases, one from OQMD.", "No lower state came from starting with parallel spins."]}, "run_times": {"relaxation_and_ground_state": ["The learned potential PET-OMat, first guess at the structure, which DFT may not use (10 atoms): 12 s on 4 vCPUs (AMD EPYC).", "r²SCAN single point, 5 runs (10 atoms): from 10 s (180 k-points, spin-polarised, light settings) to 32 s (512 k-points) on 4 vCPUs, summing to 92 s.", "r²SCAN relaxation (10 atoms, 216 k-points, 5 steps): 18 s on 4 vCPUs (AMD EPYC).", "r²SCAN single point with band energies (10 atoms, 252 k-points, bands at 148 k-points): 10 s on 16 vCPUs (AMD EPYC).", "r²SCAN single point with density of states (10 atoms, 108 k-points, 864-point k-mesh for the density of states): 35 s on 4 vCPUs (Intel Xeon).", "r²SCAN+SOC single point with density of states (10 atoms, 108 k-points, 864-point k-mesh for the density of states): 16 s on 16 vCPUs (AMD EPYC).", "Together these used 17 vCPU-minutes."]}}